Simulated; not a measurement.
{"material": "A free film of tetragonal (P4₂/nmc) Hf0.5Zr0.5O2 with (100) faces, 8 layers of cations thick, at its crystal's own lattice, with 3 × (O added as a peroxide) on each face of the cell", "series": ["A free film of tetragonal (P4₂/nmc) Hf0.5Zr0.5O2 with (100) faces, 8 layers of cations thick, at its crystal's own lattice, with both faces ended alike. What changes is the ending.", "A free film of a compound in the phase tetragonal (P4₂/nmc) with (100) faces, 8 layers of cations thick, at its crystal's own lattice, with 3 × (O added as a peroxide) on each face of the cell. What changes is the compound.", "A free film of Hf0.5Zr0.5O2 with faces that come from the fluorite cube's {110}, 8 layers of cations thick, at its crystal's own lattice, with 3 × (O added as a peroxide) on each face of the cell. What changes is the phase and its face.", "A free film of tetragonal (P4₂/nmc) Hf0.5Zr0.5O2 with (100) faces, 8 layers of cations thick, at its crystal's own lattice, with n × (O added as a peroxide) on each face of the cell. What changes is the number n."], "method": "Plane-wave PAW DFT in VASP 6.6.1, with static nuclei and a 600 eV cutoff, on a neutral periodic film of Hf8Zr8O38 with 14 Å of vacuum and a dipole correction. It was cut from the crystal's r²SCAN+rVV10 structure (indexed on a cell of 3.580, 3.580 and 5.181 Å at 90.0°, 90.0° and 90.0°), with a face of 5.181 × 7.160 Å at 90.0°. Hf and Zr fill alternate planes, which cross the film. Energies are on a 2×1 k-mesh that is shifted off Γ. Levels are on a 2×2 one with Γ, which can miss a band's edge, and so are HSE06's energies, as differences from r²SCAN+rVV10's. One-shot HSE06 is HSE06's energy and levels on r²SCAN+rVV10's orbitals, without self-consistency. There is no vibrational energy, substrate or electrode. The learned potential PET-MAD, with an electrostatic term of ours, relaxed 460 arrangements of a face on 1 cut of the crystal, with the inside held, and then 48 whole films. It also relaxed 20 starts made from the forms that like films take at another thickness or strain, in a smaller cell or in a like compound, or from its own with Hf and Zr exchanged. This film comes from such a start. With steps from PET-MAD, r²SCAN+rVV10 relaxed 11 structures, and this is the lowest that keeps the phase. The others ended +0.05, -0.09, +0.29, +0.32, +0.36, -0.44, -0.50, -0.53, -0.65 and -0.97 eV from it. One that only DFT keeps may have little or no barrier against leaving its phase. No larger cell was searched, and no other phase unless this film or a like one fell into it. Every atom was free, with no symmetry. The other functionals' values are single points on that structure and on its crystal's. By our own marks, a film keeps its phase if at most a twentieth of its middle layers' bonds break, as few are new, and as vectors they lie within 0.3 Å of the crystal's on average, and keep 40% of the differences between their lengths. A bond that moves by over 1.2 Å counts as broken.", "known_errors": ["We have no measured energy for this sort of ending.", "The crystals' ionisation energies in HSE06, one-shot or self-consistent, against 9 from photoemission on oxides and GaN: 7% off on average (our mark is 10%), and 3 are too large in size; the changes between them are 71% off (mark 50%), and 24 of 27 go the right way. This missed our marks.", "A search with twice the effort, from another seed, found a lower form, by over 0.02 J/m², in 3 of 34 films with an ending or moved ions that keep their phase. The largest gain was 0.09 J/m², or 8% of their mean surface energy.", "The records give the forms so found, but a film with no such start may have missed as much.", "In PBEsol, Quantum ESPRESSO's energies for each area differ from VASP's by 1.1% on average, in 82 of our bare films.", "On average over the 306 of our bare Hf0.5Zr0.5O2 films that had both, one-shot HSE06 differs from self-consistent HSE06 by 0.2% in the energy for each area, +0.05 eV (+0.6%) in the ionisation energy and +0.13 eV (+2.4%) in the gap."], "doubts": ["Some of these results are doubtful; see the notes after them."], "thickness_at_the_crystal's_density_nm": 1.43, "r²SCAN+rVV10_phase": "Of the 96 bonds that its middle has as cut, it has broken 2, and it has made 0 new. As vectors they lie 0.22 Å from the crystal's, and have 73% of the differences between their lengths. The coordination there is 6.9. So it keeps its phase. It is only metastable, as another film that was found lies 0.97 eV a cell (61 meV per cation) lower in r²SCAN+rVV10, at the same lattice. Of the 96 bonds that that one's middle has as cut, it has broken 14, and it has made 0 new. As vectors they lie 0.71 Å from the crystal's, and have 3% of the differences between their lengths. The coordination there is 6.3. So it has left its phase, as it was cut. Of the compound's crystals that we calculated, each turned and strained to fit, the nearest to its middle is monoclinic (P2₁/c), with the atoms a root-mean-square 0.14 Å off, and the next is non-polar orthorhombic (Pbcn), at 0.33 Å.", "energies": {"about": "The film's energy over that of its crystal and the gases, for the area of its two faces, so it's their mean. The cell takes up 3 O2, as free molecules at 0 K.", "surface_energy_J_per_m2": {"r²SCAN+rVV10": 2.357, "r²SCAN": 2.235, "PBEsol": 1.951, "LDA": 1.838, "one-shot HSE06": 2.263, "spread_as_percent_of_the_main_value": 22}, "the_compound's_usual_phase": "monoclinic (P2₁/c)", "the_film's_energy_over_that_phase's_crystal_and_the_gases_meV_per_cation": {"r²SCAN+rVV10": 776.7, "r²SCAN": 760.5, "PBEsol": 671.2, "LDA": 616.4, "one-shot HSE06": 780.6}, "its_own_crystal's_part_of_that_meV_per_cation": {"r²SCAN+rVV10": 94.5, "r²SCAN": 113.7, "PBEsol": 106.7, "LDA": 84.5, "one-shot HSE06": 125.5}, "coverage": "8.09 × (O added as a peroxide) per nm²", "energy_of_the_change_from_the_bare_film_eV": {"for": "each (O added as a peroxide)", "r²SCAN+rVV10": 0.352, "r²SCAN": 0.455, "PBEsol": 0.31, "LDA": 0.005, "one-shot HSE06": 0.556, "methods_agree_on_the_sign": "too close to tell"}}, "r²SCAN+rVV10_stress": {"about": "The film's stress beyond its crystal's, as the mean of its two faces. It's positive where a face would shrink, and x is along the cell's first axis.", "surface_stress_N_per_m": {"xx": 1.11, "yy": 0.72, "xy": -0.08}}, "levels_eV": {"the_top's_vacuum_over_the_bottom's": {"r²SCAN+rVV10": -0.43, "r²SCAN": -0.44, "PBEsol": -0.4, "LDA": -0.39}, "about_the_edges": "Against the vacuum beside each face. The film's own edges are its last filled and first empty levels, wherever in the film they lie. The crystal's edges are those of the bulk, placed by the mean potential at the middle layers' cations, so they leave out surface states and confinement.", "the_film's_own_edges": {"r²SCAN+rVV10": {"top": {"ionisation_energy": 7.16, "electron_affinity": 4.12}, "bottom": {"ionisation_energy": 7.59, "electron_affinity": 4.56}, "gap": 3.04}, "one-shot HSE06": {"top": {"ionisation_energy": 8.01, "electron_affinity": 3.5}, "bottom": {"ionisation_energy": 8.44, "electron_affinity": 3.94}, "gap": 4.5}}, "the_crystal's_edges": {"r²SCAN+rVV10": {"top": {"ionisation_energy": 8.65, "electron_affinity": 3.84}, "bottom": {"ionisation_energy": 9.08, "electron_affinity": 4.27}, "gap": 4.81}, "one-shot HSE06": {"top": {"ionisation_energy": 9.35, "electron_affinity": 3.33}, "bottom": {"ionisation_energy": 9.78, "electron_affinity": 3.77}, "gap": 6.01}}, "change_in_the_crystal's_ionisation_energy_from_the_bare_film_as_the_faces'_mean": {"r²SCAN+rVV10": 1.63, "one-shot HSE06": 1.64, "methods_agree_on_the_sign": "yes"}, "a_triplet's_energy_over_this_state_in_r²SCAN+rVV10": "about 3.5. "}, "r²SCAN+rVV10_structure": {"about": "Coordinations are Hoppe's effective ones, with their weighted bond lengths. An anion's charge is Bader's, with its hydrogens'. A face's anions are those down to 1.2 Å under its outer layer of cations.", "space_group_within_0.05_A": "P1", "its_cut_leaves_two_like_faces": true, "the_crystal": {"coordination": 6.7, "bond_A": 2.15, "bader_charge_e": 2.68, "anions": ["8 O on 4 cations at 2.22 Å, -1.34 e"]}, "layers_of_cations_from_the_top": {"coordination": [7.0, 6.7, 7.2, 6.8, 6.8, 6.8, 7.1, 6.8], "bond_A": [2.145, 2.139, 2.178, 2.157, 2.159, 2.161, 2.168, 2.115], "bader_charge_e": [2.62, 2.65, 2.69, 2.69, 2.68, 2.68, 2.68, 2.62]}, "spacings_between_them_A": [1.739, 1.811, 1.829, 1.768, 1.796, 1.885, 1.652], "their_changes_from_the_crystal's_percent": [-2.9, 1.2, 2.2, -1.2, 0.3, 5.3, -7.7], "each_face's_anions_and_any_foreign_ones_inside": {"top": ["1 O on 3 cations at 2.07 Å, -1.28 e", "1 O of a peroxide on 1 cation at 2.02 Å, -0.55 e", "4 O of a peroxide on 2 cations at 2.20 Å, -0.66 e", "1 O of a peroxide on 3 cations at 2.17 Å, -0.79 e"], "bottom": ["1 O on 3 cations at 2.06 Å, -1.28 e", "3 O of a peroxide on 1 cation at 2.03 Å, -0.54 e", "1 O of a peroxide on 2 cations at 2.17 Å, -0.74 e", "2 O of a peroxide on 3 cations at 2.20 Å, -0.80 e"]}, "cell_A": [[5.181, 0.0, 0.0], [0.0, 7.16, 0.0], [0.0, 0.0, 29.8]], "fractional_positions": {"O": "0.9688 0.4081 0.7645; 0.9279 0.9749 0.7361; 0.8360 0.5103 0.7278; 0.4172 0.1004 0.7192; 0.4154 0.8950 0.7171; 0.3004 0.5001 0.6978; 0.9175 0.0016 0.6868; 0.7898 0.6982 0.6511; 0.7866 0.2906 0.6490; 0.2865 0.2269 0.6404; 0.2835 0.7703 0.6396; 0.7076 0.9929 0.5914; 0.2087 0.4932 0.5874; 0.7161 0.5038 0.5793; 0.1873 0.0059 0.5743; 0.2876 0.7396 0.5268; 0.7922 0.2299 0.5263; 0.7837 0.7692 0.5231; 0.2922 0.2579 0.5201; 0.2095 0.9873 0.4660; 0.7089 0.4899 0.4643; 0.7022 0.0129 0.4631; 0.2031 0.5138 0.4613; 0.3096 0.2477 0.4112; 0.7916 0.7527 0.4067; 0.8021 0.2498 0.4005; 0.2936 0.7503 0.3971; 0.7137 0.5162 0.3461; 0.7178 0.9854 0.3423; 0.2114 0.4763 0.3421; 0.2143 0.0225 0.3414; 0.2646 0.7692 0.2875; 0.7068 0.2608 0.2858; 0.7694 0.7102 0.2821; 0.2140 0.2695 0.2758; 0.7535 0.8713 0.2527; 0.2649 0.6589 0.2460; 0.2535 0.1514 0.2355", "Zr": "0.0502 0.2702 0.7072; 0.5267 0.0026 0.6534; 0.0002 0.7538 0.5836; 0.4954 0.4975 0.5219; 0.0010 0.2451 0.4632; 0.5036 0.0002 0.4031; 0.9847 0.7527 0.3442; 0.4772 0.4978 0.2877", "Hf": "0.0646 0.7300 0.7010; 0.4943 0.4951 0.6380; 0.9907 0.2471 0.5863; 0.4959 0.0023 0.5252; 0.9924 0.7537 0.4654; 0.4945 0.4981 0.4049; 0.9590 0.2480 0.3372; 0.4709 0.0238 0.2829"}}, "notes_on_the_results": {"doubts": ["Any faces with which it leaves its phase are passed over, so its faces needn't be those that it has at other thicknesses.", "The bare film that its change counts from is only metastable, 0.30 J/m² over one that has left the phase, in r²SCAN+rVV10.", "No barrier towards the lower film was calculated, so this one may only rest on a shoulder on the way there."]}, "run_times": ["a crystal's r²SCAN+rVV10 relaxation in VASP, with steps from PET-MAD, 6 runs (12 to 24 atoms): 246 to 776 s each on 16 vCPUs (AMD EPYC, Intel Xeon).", "a search of the faces with the learned potential PET-MAD, 5 runs (48 to 54 atoms): 196 to 532 s each on 16 vCPUs (AMD EPYC, Intel Xeon).", "a film's r²SCAN+rVV10 relaxation in VASP, with steps from PET-MAD, 19 runs (48 to 54 atoms): 408 to 2,224 s each on 16 vCPUs (AMD EPYC, Intel Xeon).", "relaxations with the learned potential PET-MAD, 6 runs (48 to 54 atoms): 62 to 115 s each on 8 vCPUs (AMD EPYC, Intel Xeon).", "a film's single points in VASP, in r²SCAN+rVV10, r²SCAN, PBEsol and the LDA, with Bader's charges by critic2, 2 runs (48 to 54 atoms): 648 to 2,177 s each on 16 vCPUs (AMD EPYC).", "a film's r²SCAN+rVV10 single point in VASP, as a triplet (54 atoms): 1,867 s on 16 vCPUs (AMD EPYC).", "a film's one-shot HSE06 single point in VASP, after one in r²SCAN+rVV10, 2 runs (48 to 54 atoms): 612 to 1,026 s each on 16 vCPUs (AMD EPYC).", "a crystal's single points in VASP, in r²SCAN+rVV10, r²SCAN, PBEsol and the LDA, with Bader's charges by critic2 (12 atoms): 167 s on 8 vCPUs (AMD EPYC).", "a crystal's one-shot HSE06 single point in VASP, after one in r²SCAN+rVV10, 3 runs (12 atoms): 121 to 210 s each on 8 vCPUs (AMD EPYC, Intel Xeon).", "a crystal's single points in VASP, in r²SCAN+rVV10, r²SCAN, PBEsol and the LDA, with Bader's charges by critic2, 2 runs (12 atoms): 173 to 322 s each on 16 vCPUs (AMD EPYC).", "a film's HSE06 single point in VASP, after one in r²SCAN+rVV10 (48 atoms): 4,348 s on 32 vCPUs (AMD EPYC).", "a crystal's HSE06 single point in VASP, after one in r²SCAN+rVV10 (12 atoms): 1,375 s on 32 vCPUs (AMD EPYC).", "a molecule's r²SCAN+rVV10 relaxation in VASP, with steps from PET-MAD, and its single points in the other functionals (2 atoms): 832 s on 16 vCPUs (AMD EPYC)."]}